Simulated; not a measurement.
{"formula": "C6H7NO3", "space_group": "P2_1/m", "property": "effective masses", "method": {"name": "r²SCAN+rVV10 without spin–orbit coupling or phonons, as the bare bands' conductivity masses, averaged over each edge's carriers at 300 K", "program": "The DFT code and BoltzTraP2 26.3.1", "known_error": "We have no test on crystals of molecules or on bands as narrow as its electrons', whose masses depend strongly on the functional, and whose real carriers often hop as small polarons."}, "notes": ["A carrier's mass is the harmonic mean over directions.", "The distance to the next band is the least at one k-point, among the states within 0.1 eV of the edge.", "Values are capped at 50 mₑ. A heavier mass is only rough, and the interpolation's noise can make it far too light.", "Coordinates of k are in the reciprocal axes of the conventional cell.", "The remaining notes are on the crystal's structure and ground state.", "In a crystal of molecules, the gap in r²SCAN+rVV10 was typically 35 to 45% narrower than by G₀W₀ in our tests."], "values": {"electron_mass_mₑ": 3.1, "electron_masses_by_direction_mₑ": {"along b": 2.7, "at 8° from [10−1]": 2.9, "at 15° from [101]": 3.7}, "electron_density_of_states_mass_mₑ": 2.9, "effective_density_of_conduction_states_at_300_K_per_cm3": 1.2e+20, "conduction_bottom_at": "zone-boundary point k = (0, 0, 0.5)", "distance_to_the_next_conduction_band_eV": 0.76, "hole_mass_mₑ": 2.8, "hole_masses_by_direction_mₑ": {"along b": 1.5, "along a": 2.6, "normal to the ab plane": "over 50"}, "hole_density_of_states_mass_mₑ": 3.7, "effective_density_of_valence_states_at_300_K_per_cm3": 1.8e+20, "valence_top_at": "zone-boundary point k = (0.5, 0, 0)", "distance_to_the_next_valence_band_eV": 0.6}, "structure": {"cell": {"a": 5.76, "b": 6.021, "c": 8.725, "beta": 92.22}, "sites": [["C", "2e", 0.0572, 0.25, 0.254], ["C", "2e", 0.1182, 0.25, 0.0924], ["C", "2e", 0.2747, 0.25, 0.8682], ["C", "2e", 0.3294, 0.25, 0.0281], ["C", "2e", 0.435, 0.25, 0.7392], ["C", "2e", 0.763, 0.25, 0.4314], ["H", "2e", 0.3362, 0.25, 0.6303], ["H", "2e", 0.4989, 0.25, 0.0852], ["H", "2e", 0.5749, 0.25, 0.4248], ["H", "4f", 0.17, 0.6019, 0.5105], ["H", "4f", 0.452, 0.6042, 0.2551], ["O", "2e", 0.2042, 0.25, 0.3578], ["O", "2e", 0.8299, 0.25, 0.273], ["O", "2e", 0.947, 0.25, 0.9832], ["N", "2e", 0.0483, 0.25, 0.8402]], "relaxed_in": "r²SCAN+rVV10", "starting_structure": "a measured one from the Crystallography Open Database"}, "ground_state": {"method": "r²SCAN+rVV10", "program": "dft", "energy_above_hull_meV_per_atom": 318, "magnetic_order": "none"}, "notes_on_the_results": {"notes": ["Holes, whose edge lies at the zone-boundary point k = (0.5, 0, 0): 1.47 mₑ along b, 2.62 along a and 78 normal to the ab plane, with a harmonic mean of 2.79. Their density-of-states mass, with all bands and valleys, is 3.74 mₑ. At the edge's own wavevector, the next band lies 0.75 eV lower. Among the states within 0.1 eV of the edge, that vertical distance falls to about 0.60 eV.", "The remaining notes are on the crystal's structure and ground state.", "Its volume ends 7% smaller than in the measured structure from which it began. The calculation leaves out thermal and zero-point expansion."]}, "run_times": {"this_property": ["r²SCAN+rVV10 single point with band energies, 5 runs (34 atoms, 36 k-points): from 10 s (bands at 63 k-points) to 17 s (bands at 295 k-points) on 16 vCPUs (AMD EPYC), summing to 64 s.", "BoltzTraP2, band interpolation and Boltzmann transport (34 atoms, 4 bands, 514 irreducible k-points): 5 s on 4 vCPUs (AMD EPYC).", "Together these used 17 vCPU-minutes."]}}